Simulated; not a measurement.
{"formula": "TbCu4Ag", "space_group": "F-43m", "property": "surface energy and work function", "of": {"face": "(1 1 1)", "terminations": ["3 Cu, with Ag at 1.53 Å beneath it as cut", "Tb, with Cu at 0.52 Å beneath it as cut"]}, "method": {"name": "r²SCAN on a slab", "program": "our DFT code", "known_error": "In our r²SCAN tests, work functions were 0.2 eV too low on average and up to 0.7 (37 faces of 16 crystals), and five elements' mean surface energies within 21% of measurement; compounds' are untested."}, "notes": ["The surface stress is rough: in our test on one face of a metal, it went from 0.8 to 1.9 N/m with the mesh and the thickness.", "The cut breaks 27.6 Tb–Cu (2.94 Å), 13.8 Cu–Ag (2.93 Å), 13.8 Cu–Cu (2.53 Å) and 4.6 Tb–Ag (3.07 Å) bonds per nm², for the two new faces together.", "The slab's two sides differ, so its energy and stress are their means, and any pair of numbers is in the order of the terminations.", "The slab is bare and stoichiometric. A learned potential (PET-OMat) chose its cut and starting positions, from which r²SCAN relaxed it, with its middle held. A reconstruction may have been missed, and no other thickness was tried.", "The remaining notes are on the crystal's structure and ground state.", "Tb is calculated as trivalent, with its 4f electrons held in the core, so their moment and levels are left out. Its PAW file is pslibrary's, regenerated with an added f projector that was set by agreement with VASP."], "structure": {"cell": {"a": 7.083}, "sites": [["Tb", "4a", 0, 0, 0], ["Cu", "16e", 0.6238, 0.6238, 0.6238], ["Ag", "4c", 0.25, 0.25, 0.25]], "relaxed_in": "r²SCAN", "starting_structure": "a calculated one from the Materials Project", "slab": {"atoms": 24, "thickness_A": 16.4, "surface_cell": {"a": 5.01, "b": 5.01, "gamma": 120.0}}}, "values": {"mean_surface_energy_J_per_m2": 1.51, "work_function_eV": [4.23, 3.03], "mean_tensile_surface_stress_averaged_over_directions_N_per_m": 1.5, "outer_atoms_move_out_from_slab_middle_A": [{"Cu": -0.1}, {"Tb": -0.05}]}, "ground_state": {"method": "r²SCAN", "program": "our DFT code", "energy_above_hull_meV_per_atom": 0, "magnetic_order_without_4f_moments": "none"}, "notes_on_the_results": {"notes": ["Another cut of this face gives 1.51 J/m², as the mean of its two sides."]}, "run_times": {"this_property": ["The learned potential PET-OMat, first guess at the structure, which DFT may not use (6 atoms): 9 s on 4 vCPUs (Intel Xeon).", "The learned potential PET-OMat, screening and relaxations of candidate slabs, 3 runs (at most 112 atoms): from 34 s (1 face) to 2.2 min (7 faces) on 16 vCPUs, summing to 3.5 min.", "Our DFT code, r²SCAN relaxation in a fixed cell, 7 runs (cell with vacuum, 4 steps): from 27 s (24 atoms, 64 k-points) to 2.4 min (48 atoms, 32 k-points) on 16 vCPUs (Intel Xeon), summing to 9.4 min.", "Our DFT code, r²SCAN single point, 9 runs: from 29 s (24 atoms, 121 k-points, cell with vacuum) to 3.1 min (48 atoms, 66 k-points, cell with vacuum) on 16 vCPUs (Intel Xeon), summing to 13 min.", "Our DFT code, r²SCAN single point, 3 runs (6 atoms): from 88 s (2,299 k-points) to 2.8 min (1,936 k-points) on 4 vCPUs (Intel Xeon), summing to 7.0 min.", "Together these used 7.5 vCPU-hours.", "These runs were for 7 cuts of its faces together."]}}